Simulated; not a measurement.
{"what": "The least recoil energy that knocks Ti off a surface, as in sputtering and in the ion step of plasma atomic layer etching", "surface": "bare TiN(100), then modified (N replaced by O: 4 in the cell, or 5.6 per nm²)", "kick": "It's given to the Ti atom, along the outward normal.", "series": "Other records change the material, its ending, the modifier, its coverage, the kicked atoms or the angle.", "method": "Born–Oppenheimer molecular dynamics in plane-wave PAW DFT, with r²SCAN in VASP, a cutoff of 400 eV and no dipole correction. It has a shifted 2×2 mesh, Gaussian smearing of 0.2 eV, whose free energy it follows, and the PAW files N, O and Ti_pv.", "search": "The kicked atoms are given one common velocity, and the rest start still, at 0 K. Velocity Verlet moves them on VASP's forces, with no thermostat and a time step that keeps each move under about 0.1 Å. As bonds stretch, the electrons are solved again from spin-polarised starts, and a lower state is taken. A trial near the threshold then goes back to about where that state became the lower. The energy that it still gains is added to the outward motion of the kicked atoms and their ligands. A trial ends once the leading atom has turned back, or has come clear, with whatever it carries, by 2.5 Å more than the covalent radii's sum and at least 4 Å, or by 0.8 Å less once it's over the whole slab and pulled by under 0.2 eV/Å. One that does neither in 1.6 ps or 700 steps, or that nears the slab's next image, counts as not leaving. One that is clear counts as leaving if it has energy to spare. That is its kinetic energy along the normal, less the binding that remains and the numerical drift of the total energy, of which a hot molecule, or one with atoms that weren't kicked, is charged only its rise's share. The binding comes from the slab and the fragment calculated apart, each neutral and as it stands. Kicks are tried until one that takes it off and one that doesn't lie within 6%. That assumes that a stronger kick never does less, which can fail where the atom runs into others or can take them with it. Where that seemed likely, a weaker kick was tried too.", "limits": "This is one site and one direction, and counts only the first flight. What leaves is taken to be neutral, and the electrons stay in their lowest state that was found. Their total spin is free to change, which a real flight may be too quick for, and would then cost more. There are no vibrations, which would spread the threshold, and no spin–orbit coupling, which would lower it for a heavy open-shell atom. It isn't the ion energy at which sputtering begins, since an ion passes on only part of its energy, and that has to be turned outwards.", "check_against_measurements": "Three thresholds in r²SCAN were checked against electron-beam damage. A threshold's largest part is the energy to free an atom, which was checked by 24 elements' cohesive energies, without zero-point or spin–orbit terms. In r²SCAN those are a mean of 0.36 eV (6%) off, and the differences between elements 0.51 eV (25%), of which 94% have the right sign. The three thresholds meet the marks that were set beforehand, and those differences miss theirs, of 20%. Neither check has a surface of this sort, so it's unchecked.", "slab": "Ti₃₂N₂₈O₄, over 71 Å². The slab was cut from the bulk crystal, with 4 atomic layers. The lowest 2 are held at the bulk's places. The modified layer is the lowest, in r²SCAN+rVV10 in our DFT code, of those that learned potentials proposed after 8,952 trial structures. A plasma leaves a layer that is less ordered, and often thicker. Its lattice is r²SCAN+rVV10's, from our DFT code. Its free atoms were relaxed in r²SCAN in VASP, to a largest force of 0.03 eV/Å.", "threshold_in_r²SCAN": {"eV": 7.63, "between_eV": [7.43, 7.839], "found": "as the middle of those two kicks, to within 2.7%", "the_Ti_leaves_just_above_it_as": "Ti", "ratio_to_the_frozen_removal_energy": 0.98}, "the_kicked_atoms": {"about": "In r²SCAN, before the kick. Bonds are judged by distance, up to 1.25 times the covalent radii's sum, but none is counted between a compound's cations, and only one for an H on a non-metal. Bader's charges scatter by about 0.1 e between like atoms.", "kicked_mass_Da": 47.9, "depth_of_the_Ti_under_the_highest_atom_Å": 0.27, "bonds_to_the_rest_Å": {"Ti–N": [2.02, 2.05, 2.05], "Ti–O": [2.2, 2.2]}, "Bader_charges_e": {"the_kicked_Ti": 1.68, "mean_of_the_atoms_that_hold_it": {"N": -1.77, "O": -1.43}}}, "frozen_removal_energy": {"about": "The energy to take the kicked atoms far away with every atom frozen, theirs and the slab's, as single points on the r²SCAN structure. The slab and the free atoms are each neutral, and each the lowest that a few starting spins led to. The other methods start from r²SCAN's electronic states, and only rVV10 has long-range dispersion. Nothing relaxes, so it's more than a desorption energy.", "eV": {"r²SCAN": 7.81, "r²SCAN+rVV10": 8.13, "PBEsol": 9.33, "RPBE": 7.4}, "the_methods": "agree that it costs energy", "spread_eV": 1.93, "spread_%_of_r²SCAN's": 24.7, "moments_in_r²SCAN_μB": {"free Ti": 4, "the slab that is left": 0.0}, "note": "That is r²SCAN's lowest state of the free atom, but the real one's has 2 unpaired electrons, by ASE's table."}, "trials_in_r²SCAN": [{"kick_eV": 7.43, "outcome": "the Ti turned back", "after_fs": 451, "steps_calculated": 170, "highest_rise_Å": 4.78, "gained_by_changes_of_spin_state_eV": 0.04, "drift_of_the_total_energy_%_of_the_kick": 0.0}, {"kick_eV": 7.839, "outcome": "Ti leaves", "after_fs": 180, "steps_calculated": 76, "highest_rise_Å": 4.62, "kinetic_energy_along_the_normal_eV": 0.48, "binding_that_remains_eV": 0.12, "spare_eV": 0.34, "gained_by_changes_of_spin_state_eV": 0.09, "drift_of_the_total_energy_%_of_the_kick": 0.3}, {"kick_eV": 11.23, "outcome": "Ti leaves", "after_fs": 93, "steps_calculated": 50, "highest_rise_Å": 4.46, "kinetic_energy_along_the_normal_eV": 3.78, "binding_that_remains_eV": 0.15, "spare_eV": 3.58, "gained_by_changes_of_spin_state_eV": 0.27, "drift_of_the_total_energy_%_of_the_kick": 0.3}], "the_slowest_flight_that_left": {"about": "In r²SCAN, after the kick of 7.839 eV. The rise, the kinetic energy and the pull are along the normal, for the centre of mass of the kicked atoms with any ligands that hung on them, less any that have broken away. Their moment is that within the PAW spheres, which hold only part of it.", "columns": ["fs", "rise_Å", "kinetic_energy_eV", "the_cell's_potential_energy_eV", "pull_back_eV_per_Å", "moment_μB"], "rows": [[9.51, 0.52, 6.91, 0.93, 2.15, 0.85], [20.18, 1.06, 5.51, 2.27, 3.12, 1.33], [32.49, 1.59, 3.83, 3.77, 3.0, 1.71], [44.83, 2.03, 2.58, 4.85, 2.5, 2.01], [61.64, 2.51, 1.63, 5.61, 1.44, 2.31], [84.1, 3.03, 1.14, 6.36, 0.77, 2.42], [109.36, 3.53, 0.82, 6.53, 0.52, 2.46], [137.43, 4.0, 0.62, 6.73, 0.31, 2.5], [171.11, 4.5, 0.5, 6.72, 0.17, 2.52]], "hardest_pull_eV_per_Å": 3.39, "at_a_rise_of_Å": 1.41, "as_Ti_comes_clear": {"angle_from_the_normal_deg": 30, "kinetic_energy_of_its_sideways_motion_eV": 0.16, "kinetic_energy_of_the_slab_eV": 0.59, "largest_move_of_an_atom_of_the_slab_Å": 0.21}}, "least_energy_of_a_particle_that_could_give_the_kick": {"about": "By the kinematics of one elastic head-on collision, from the r²SCAN threshold. They hold only for one direct hit from behind the atom, as by an electron that has crossed a thin foil, and aren't thresholds for a plasma's ions.", "an_ion_eV": {"He": 26.8, "Ne": 9.15, "Ar": 7.7, "Kr": 8.25, "Xe": 9.75}, "an_electron_keV": 146.0}, "tests_of_the_method": {"The frozen removal energy in r²SCAN on a shifted 4×4 mesh": {"eV": 7.83, "difference_eV": 0.02, "difference_%": 0.2}}, "structure": {"about": "In Å, with atoms counted from 0.", "cell": [[8.449, 0.0, 0.0], [0.0, 8.449, 0.0], [0.0, 0.0, 20.5]], "symbols": ["Ti", "Ti", "Ti", "Ti", "Ti", "Ti", "Ti", "Ti", "N", "N", "N", "N", "N", "N", "N", "N", "Ti", "Ti", "Ti", "Ti", "Ti", "Ti", "Ti", "Ti", "N", "N", "N", "N", "N", "N", "N", "N", "Ti", "Ti", "Ti", "Ti", "N", "N", "N", "N", "Ti", "Ti", "Ti", "Ti", "N", "O", "N", "Ti", "Ti", "Ti", "Ti", "N", "N", "N", "N", "Ti", "Ti", "Ti", "Ti", "N", "N", "O", "O", "O"], "positions": [[2.112, 4.224, 2.0], [4.224, 6.336, 2.0], [2.112, 0.0, 2.0], [4.224, 2.112, 2.0], [6.336, 4.224, 2.0], [0.0, 6.336, 2.0], [6.336, 0.0, 2.0], [0.0, 2.112, 2.0], [4.224, 4.224, 2.0], [6.336, 6.336, 2.0], [4.224, 0.0, 2.0], [6.336, 2.112, 2.0], [0.0, 4.224, 2.0], [2.112, 6.336, 2.0], [0.0, 0.0, 2.0], [2.112, 2.112, 2.0], [4.224, 4.224, 4.112], [6.336, 6.336, 4.112], [4.224, 0.0, 4.112], [6.336, 2.112, 4.112], [0.0, 4.224, 4.112], [2.112, 6.336, 4.112], [0.0, 0.0, 4.112], [2.112, 2.112, 4.112], [6.336, 4.224, 4.112], [0.0, 6.336, 4.112], [6.336, 0.0, 4.112], [0.0, 2.112, 4.112], [2.112, 4.224, 4.112], [4.224, 6.336, 4.112], [2.112, 0.0, 4.112], [4.224, 2.112, 4.112], [6.337, 4.224, 6.159], [0.0, 6.337, 6.159], [6.337, 0.0, 6.334], [0.0, 2.112, 6.334], [-0.012, 4.236, 6.267], [2.101, 6.348, 6.267], [0.012, -0.012, 6.267], [2.123, 2.101, 6.267], [0.084, 4.141, 8.283], [2.197, 6.252, 8.283], [-0.084, 0.084, 8.283], [2.027, 2.197, 8.283], [4.224, 6.337, 8.548], [4.224, 2.113, 8.393], [-2.112, 0.0, 8.549], [10.561, 0.0, 6.159], [4.224, 2.112, 6.159], [10.561, -4.224, 6.334], [4.224, -2.112, 6.334], [4.212, 0.012, 6.267], [6.325, 2.124, 6.267], [4.236, -4.236, 6.267], [6.348, -2.123, 6.267], [4.308, -0.083, 8.283], [6.421, 2.028, 8.283], [4.141, -4.14, 8.283], [6.252, -2.027, 8.283], [8.449, 2.113, 8.548], [2.112, -4.224, 8.549], [2.112, 0.0, 8.393], [6.336, -4.224, 8.393], [0.0, 6.337, 8.393]], "held_atoms": [0, 1, 2, 3, 4, 5, 6, 7, 8, 9, 10, 11, 12, 13, 14, 15, 16, 17, 18, 19, 20, 21, 22, 23, 24, 25, 26, 27, 28, 29, 30, 31], "kicked_atoms": [40], "direction_of_the_kick": [0, 0, 1], "moves_of_over_0.2_Å_by_the_end_of_the_trial_at_7.839_eV": {"Ti 40": [0.65, -0.68, 4.62], "O 62": [-0.16, -0.1, -0.08], "O 63": [0.1, 0.16, -0.08]}}, "run_times": ["r²SCAN relaxation in VASP (64 atoms): 601 s on 32 vCPUs (Intel Xeon).", "single point in VASP (r²SCAN), 6 runs (63 to 64 atoms): 136 to 641 s each on 32 vCPUs (AMD EPYC, Intel Xeon).", "single points of a free atom or molecule in VASP, in several spin states (r²SCAN) (1 atoms): 1,972 s on 16 vCPUs (AMD EPYC).", "a leg of a r²SCAN trajectory in VASP, 11 runs (64 atoms): 1,673 to 5,610 s each on 32 vCPUs (AMD EPYC, Intel Xeon).", "single points in VASP (r²SCAN, r²SCAN+rVV10, PBEsol, RPBE), 2 runs (63 to 64 atoms): 291 to 359 s each on 32 vCPUs (AMD EPYC).", "single points of a free atom or molecule in VASP, in several spin states (r²SCAN, r²SCAN+rVV10, PBEsol, RPBE) (1 atoms): 1,097 s on 16 vCPUs (AMD EPYC).", "r²SCAN single point in VASP, with Bader's charges by critic2 (64 atoms): 197 s on 32 vCPUs (AMD EPYC)."]}